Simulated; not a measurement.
{"series": "Ta adatoms on Pt(111), under strain", "what_changes": "the biaxial strain", "about": "These values are gathered from the members' own records, and the series may have further members that aren't given here. A pair of members is compared in the methods that have both. The methods disagree on it if two put it in opposite orders, each by more than any stated margin, and it's otherwise too close to tell if one is within that margin. Signs are counted likewise. A percentage is null where the mean size is within the margin. Agreement between methods doesn't show that they're right.", "quantities": [{"quantity": "barrier for hopping, in the easiest direction, in eV", "methods_and_checks": [{"for": ["3% of biaxial compression", "1.5% of biaxial compression", "1.5% of biaxial tension", "3% of biaxial tension"], "about": "Plane-wave PAW in the DFT code. Sites and paths were searched on a learned potential that was corrected to each member's first method, and were converged in every semilocal one, while any hybrid's values are single points. A barrier for hopping is the highest saddle on the lowest route that was found from the adatom's lowest site to a copy of it, less that site's energy. On flat faces, mostly of metals, r²SCAN+rVV10's barriers have a median error of 26% against 87 measurements, which misses our mark of 20%. No strained, capped, alloyed or partly covered metal was among them."}, {"for": ["no strain"], "about": "Plane-wave PAW in the DFT code. Sites and paths were searched on a learned potential that was corrected to each member's first method, and were converged in every semilocal one, while any hybrid's values are single points. A barrier for hopping is the highest saddle on the lowest route that was found from the adatom's lowest site to a copy of it, less that site's energy. On flat faces, mostly of metals, r²SCAN+rVV10's barriers have a median error of 26% against 87 measurements, which misses our mark of 20%."}], "members": [{"member": "3% of biaxial compression", "note": "Its own record lists a doubt.", "r²SCAN+rVV10": 0.066, "PBEsol": 0.091, "RPBE": 0.081}, {"member": "1.5% of biaxial compression", "note": "Its own record lists a doubt.", "r²SCAN+rVV10": 0.153, "PBEsol": 0.178, "RPBE": 0.152}, {"member": "no strain", "note": "Its own record lists a doubt.", "r²SCAN+rVV10": 0.246, "PBEsol": 0.258, "RPBE": 0.226}, {"member": "1.5% of biaxial tension", "note": "Its own record lists a doubt.", "PBEsol": 0.348, "r²SCAN+rVV10": 0.364, "RPBE": 0.304}, {"member": "3% of biaxial tension", "note": "Its own record lists a doubt.", "PBEsol": 0.435, "r²SCAN+rVV10": 0.439, "RPBE": 0.371}], "agreement": {"margin": 0.02, "all methods": {"on_each_member's_sign": {"agree": 5, "disagree": 0}, "on_each_pair's_order": {"agree": 10, "disagree": 0}}, "PBEsol against r²SCAN+rVV10": {"on_each_member's_sign": {"agree": 5, "disagree": 0}, "on_each_pair's_order": {"agree": 10, "disagree": 0}, "mean_difference": 0.0084, "mean_absolute_difference_as_percent_of_the_mean_size": 6.5, "mean_absolute_difference_in_changes_between_members_as_percent_of_their_mean_size": 11.6}, "RPBE against r²SCAN+rVV10": {"on_each_member's_sign": {"agree": 5, "disagree": 0}, "on_each_pair's_order": {"agree": 10, "disagree": 0}, "mean_difference": -0.0268, "mean_absolute_difference_as_percent_of_the_mean_size": 12.9, "mean_absolute_difference_in_changes_between_members_as_percent_of_their_mean_size": 23.5}}}, {"quantity": "adsorption energy, in eV", "methods_and_checks": ["Plane-wave PAW in the DFT code. Sites and paths were searched on a learned potential that was corrected to each member's first method, and were converged in every semilocal one, while any hybrid's values are single points. An adsorption energy is from the clean slab and the free atom, and is negative where the atom binds. Against 26 measured adsorption energies of metal atoms, nearly all on metals, r²SCAN+rVV10's median error is 26% (0.53 eV; always guessing the measured median gives 15%), and it binds too strongly in 21. That misses our mark of 10%."], "members": [{"member": "3% of biaxial compression", "note": "Its own record lists a doubt.", "r²SCAN+rVV10": -7.933, "PBEsol": -8.37, "RPBE": -7.089}, {"member": "1.5% of biaxial compression", "note": "Its own record lists a doubt.", "r²SCAN+rVV10": -8.076, "PBEsol": -8.498, "RPBE": -7.236}, {"member": "no strain", "note": "Its own record lists a doubt.", "r²SCAN+rVV10": -8.315, "PBEsol": -8.718, "RPBE": -7.456}, {"member": "1.5% of biaxial tension", "note": "Its own record lists a doubt.", "PBEsol": -9.002, "r²SCAN+rVV10": -8.514, "RPBE": -7.714}, {"member": "3% of biaxial tension", "note": "Its own record lists a doubt.", "PBEsol": -9.29, "r²SCAN+rVV10": -8.766, "RPBE": -7.948}], "agreement": {"margin": 0.02, "all methods": {"on_each_member's_sign": {"agree": 5, "disagree": 0}, "on_each_pair's_order": {"agree": 10, "disagree": 0}}, "PBEsol against r²SCAN+rVV10": {"on_each_member's_sign": {"agree": 5, "disagree": 0}, "on_each_pair's_order": {"agree": 10, "disagree": 0}, "mean_difference": -0.455, "mean_absolute_difference_as_percent_of_the_mean_size": 5.5, "mean_absolute_difference_in_changes_between_members_as_percent_of_their_mean_size": 14.6}, "RPBE against r²SCAN+rVV10": {"on_each_member's_sign": {"agree": 5, "disagree": 0}, "on_each_pair's_order": {"agree": 10, "disagree": 0}, "mean_difference": 0.832, "mean_absolute_difference_as_percent_of_the_mean_size": 10.0, "mean_absolute_difference_in_changes_between_members_as_percent_of_their_mean_size": 6.8}}}]}